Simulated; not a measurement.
{"formula": "CeAg2Ge2", "space_group": "I4/mmm", "property": "a calculation that gave no result", "of": {"calculation": "magnetocrystalline anisotropy", "settings": {"functional": "r2SCAN", "self-consistent": false}}, "method": {"name": "magnetocrystalline anisotropy, for the crystal as relaxed in r²SCAN", "program": "dft"}, "notes": ["The remaining notes are on the crystal's structure and ground state.", "r²SCAN leaves the 4f electron of trivalent Ce at the Fermi level, which can make an insulator a metal. A partly filled 4f shell has several states in r²SCAN, and a calculation can end in one that is up to 0.1 eV per atom above the lowest.", "r²SCAN can give a metal moments that are too large, or that the real one lacks, and can choose the wrong order."], "caution": "The crystal's structure or ground state is in some doubt; see the notes after the results.", "structure": {"cell": {"a": 4.308, "c": 11.046}, "sites": [["Ce", "2a", 0, 0, 0], ["Ag", "4d", 0, 0.5, 0.25], ["Ge", "4e", 0, 0, 0.3897]], "relaxed_in": "r²SCAN", "starting_structure": "a measured one from the Crystallography Open Database"}, "ground_state": {"method": "r²SCAN", "program": "dft", "energy_above_hull_meV_per_atom": 0, "magnetic_order": "ferromagnetic", "kind_of_order_is_decided_in_this_method": false}, "notes_on_the_results": {"notes": ["The anisotropy is not settled, since the spins' response to spin–orbit coupling could not be solved.", "The remaining notes are on the crystal's structure and ground state.", "The magnetic order is undecided, since the lowest states are too close to rank with confidence.", "The magnetic order is in doubt, since the runs that ranked the orders may have filled the orbitals differently.", "An earlier run with moments ended about 35 meV per atom below the ground state that is given, in a state of the electrons that the final runs didn't find again. So the crystal's energy is probably too high by about that, and the differences between its magnetic orders are in doubt."]}, "run_times": {"this_calculation": ["r²SCAN single point with force-theorem magnetic anisotropy, stopped by an error (5 atoms, 432 k-points, spin-polarised): 27 s on 16 vCPUs (AMD EPYC)."]}}